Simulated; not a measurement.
{"material": "amorphous SiO₂/largely crystalline HfO₂ with an oxide layer of 75% Zr and 25% Ce", "family": "dipole layers between amorphous silica and largely crystalline hafnia", "design": {"dopant": "Ce", "codopant": "Zr", "share": 75}, "added_cations_1e14_per_cm2": {"Ce": 1.81, "Zr": 5.44}, "method": "Learned potentials made this structure. NEP89 quenched the two films, and PET-MAD relaxed them, and then, with every mass set to 25 u, melted the middle of the stack at 5000 K, held it at 3200 K for 4.5 ps, cooled it to 1400 K in 9 ps and then to 100 K, and relaxed it. r²SCAN at 500 eV (PAW, Γ point, dipole correction) then relaxed it for up to 12 steps, towards 0.12 eV/Å. Atoms tagged 0 stayed where the potentials put them, and those tagged 2 moved as one body. The undoped stacks' and crystalline oxides' values were calculated beforehand in the DFT code, with the same PAW files. A threshold shift is the vacuum step of a blank, which is the same stack with a layer of HfO₂, less this stack's.", "check_against_measurements": "This method missed its check: for six elements, differences between mean shifts were 0.32 V off, where 0.25 was allowed and predicting no change gives 0.44. That supports a large change's direction, and not its size. The other quantities are unchecked. No measured shift was compared for Ce. No measured shift was compared for Zr.", "limits": "There is no silicon channel, gate metal or fixed charge, and the layer was put at the interface by hand. The potentials have no explicit long-range electrostatics. PET-MAD's energies favour large dipoles more than r²SCAN's do, so it probably exaggerates differences between layers. The slab's free faces can set its gap. The melt's height is fixed by an assumed volume for each oxide, which the added thickness mostly repeats.", "note": "This is one small glass. Its step scatters from glass to glass by 0.6 to 1.2 V, depending on the layer, so only the mean of many is a prediction. A state's shares are as the DFT code divides it among the atoms, and another division would give other shares.", "zero_of_the_shifts": "The blank only adds HfO₂ to HfO₂, which should shift nothing, yet its vacuum step lies 0.26 ± 0.05 V from that of the stack with no layer, for an unknown cause. So the zero of these shifts is unsure by about that much, and those from the blank were mostly more negative than the measured ones.", "threshold_shift_of_all_cells_V": {"mean": -0.289, "standard_error": 0.06, "cells": 124, "mean_from_the_stack_with_no_layer": -0.02}, "r2SCAN": {"vacuum_step_hafnia_less_silica_eV": -0.712, "slab_gap_eV": 0.623, "highest_filled_state_shares": {"O": 0.96, "Si": 0.0, "Hf": 0.04, "Zr": 0.0, "Ce": 0.0}, "lowest_empty_state_shares": {"O": 0.03, "Si": 0.0, "Hf": 0.0, "Zr": 0.0, "Ce": 0.97}, "threshold_shift_V": -0.858, "largest_force_left_eV_per_angstrom": 0.106, "dopants": {"Ce": {"effective_coordination_number": 4.13, "oxygen_bond_angstrom": 2.176, "share_of_its_oxygens_on_Si": 0.4, "share_of_its_oxygens_on_Hf": 0.4}, "Zr": {"effective_coordination_number": 5.09, "oxygen_bond_angstrom": 2.061, "share_of_its_oxygens_on_Si": 0.35, "share_of_its_oxygens_on_Hf": 0.5}}, "Si_O_Si_bridges": 42, "oxygens_on_one_Si": 12, "O_O_bonds": 0}, "structure_from_the_learned_potentials": {"cell_angstrom": [10.5, 10.5, 29.0], "elements": "O Si Si O O Si Si O O Si O O O O O O Si Si O O O O O Si O O O O O Si O O Si Si Si O O O O O Si O Si O O Si O Si O O O O O O Si Si Si O Si O Si O O O O O Si Si Si O O O O O O O Hf O O Hf Hf O Hf O Hf O O Hf O O O Hf O O Hf O Hf O O Hf O O O O Hf O O O Hf Hf O O O Hf O Hf O Hf O O O Hf O Hf O Hf O O O Hf O O Hf O O Hf O Hf O O O Hf O O O O O O O O Zr O Zr O O O O Zr Ce O O O Zr Zr Zr Ce O O", "tags": "011101101001001000001100111100000101100011010011010001100011010011011000122121121211212112122221111211222212211222212111211221121211122122112122111111111111111111111111", "positions_angstrom": [[3.617, 1.126, 7.218], [0.116, 2.998, 10.545], [7.484, 0.477, 11.612], [7.891, 0.684, 10.051], [2.63, 7.328, 5.391], [7.03, 5.598, 11.466], [2.859, 2.12, 11.159], [6.095, 4.151, 5.628], [6.817, 6.587, 12.713], [1.507, 3.139, 6.014], [9.418, 0.23, 5.845], [1.892, 8.315, 9.794], [2.141, 4.634, 5.775], [0.182, 6.115, 5.837], [6.192, 2.898, 9.945], [10.441, 2.784, 5.682], [6.279, 2.517, 5.818], [1.749, 6.162, 6.167], [7.219, 9.412, 6.697], [8.988, 1.961, 7.768], [7.105, 9.448, 12.002], [9.916, 3.38, 11.942], [2.459, 2.173, 5.117], [8.832, 9.543, 6.798], [6.509, 4.156, 12.123], [4.541, 7.682, 11.198], [8.529, 5.636, 10.87], [2.498, 0.964, 12.211], [9.32, 8.074, 6.402], [2.61, 7.685, 8.487], [4.846, 8.746, 6.158], [6.202, 2.205, 7.417], [6.778, 5.261, 6.619], [8.608, 7.642, 16.147], [9.443, 6.507, 6.773], [10.332, 1.515, 9.938], [6.177, 1.405, 11.998], [1.699, 2.822, 7.609], [9.465, 6.393, 8.405], [7.808, 2.2, 5.367], [1.118, 7.708, 11.076], [6.127, 6.059, 10.206], [3.26, 8.761, 5.934], [0.526, 6.278, 10.592], [5.09, 1.649, 5.102], [9.194, 1.832, 6.143], [3.065, 1.501, 9.67], [3.805, 7.347, 12.646], [9.324, 9.931, 8.296], [10.142, 4.1, 9.455], [3.969, 6.852, 8.8], [2.619, 8.9, 7.412], [6.53, 4.688, 8.118], [10.46, 8.49, 11.877], [5.74, 2.863, 11.479], [3.077, 2.262, 8.245], [6.088, 8.315, 7.064], [6.265, 6.781, 6.574], [9.758, 5.629, 9.801], [1.683, 3.203, 10.929], [3.602, 1.123, 5.587], [4.147, 2.993, 11.654], [8.343, 5.433, 6.274], [1.749, 6.509, 7.775], [2.224, 7.627, 12.306], [9.946, 9.974, 14.509], [5.746, 3.326, 8.496], [9.13, 0.898, 9.016], [5.211, 7.294, 9.748], [5.972, 8.356, 8.697], [3.092, 10.142, 5.084], [4.138, 3.494, 8.345], [7.29, 2.194, 15.656], [0.338, 8.044, 21.892], [0.387, 9.796, 23.847], [9.444, 8.485, 19.15], [1.753, 9.794, 22.372], [3.961, 10.424, 19.494], [6.042, 2.68, 19.784], [7.002, 2.787, 22.391], [0.771, 8.043, 19.534], [5.591, 1.042, 21.902], [8.247, 2.02, 17.704], [3.836, 4.663, 19.096], [9.594, 4.538, 23.483], [0.159, 5.882, 18.659], [8.446, 9.792, 23.912], [1.863, 4.706, 19.231], [4.833, 4.319, 16.12], [8.113, 4.537, 22.104], [9.81, 3.431, 17.563], [7.002, 6.288, 22.39], [3.189, 9.792, 23.906], [8.448, 6.291, 23.912], [1.753, 2.793, 22.369], [6.947, 9.752, 20.252], [7.434, 8.154, 19.108], [1.256, 9.902, 20.238], [6.934, 10.173, 14.79], [7.005, 9.789, 22.386], [5.531, 7.66, 18.475], [1.701, 9.068, 17.826], [5.632, 2.787, 23.863], [5.586, 4.537, 21.904], [1.752, 6.294, 22.372], [2.868, 8.044, 22.088], [4.306, 9.787, 16.454], [8.116, 8.039, 22.099], [9.592, 8.04, 23.482], [5.147, 3.6, 18.219], [7.19, 3.918, 17.705], [5.588, 8.033, 21.904], [8.446, 2.787, 23.916], [9.594, 1.041, 23.481], [5.633, 6.286, 23.863], [0.465, 9.83, 16.323], [0.336, 4.543, 21.891], [5.707, 0.731, 19.748], [1.316, 1.328, 18.082], [6.027, 7.013, 15.341], [0.389, 2.793, 23.848], [8.855, 5.192, 18.324], [4.346, 1.854, 17.552], [4.335, 4.541, 23.484], [5.631, 9.79, 23.853], [3.017, 0.218, 17.849], [1.91, 6.47, 20.245], [2.87, 1.042, 22.086], [1.443, 2.915, 20.186], [4.335, 8.04, 23.484], [10.188, 7.964, 16.265], [8.406, 6.078, 16.614], [0.365, 1.22, 19.866], [2.866, 4.546, 22.088], [0.388, 6.291, 23.849], [8.698, 0.99, 14.556], [0.341, 1.047, 21.89], [4.336, 1.04, 23.483], [0.467, 6.084, 13.941], [1.877, 0.83, 15.807], [8.119, 1.04, 22.096], [0.895, 2.662, 16.412], [3.19, 2.793, 23.899], [3.189, 6.294, 23.904], [7.768, 6.24, 19.634], [10.032, 2.518, 14.838], [4.489, 8.557, 13.559], [2.0, 4.14, 17.222], [6.677, 0.712, 17.889], [3.8, 5.979, 13.54], [5.741, 0.85, 15.955], [7.646, 8.513, 17.088], [3.12, 5.103, 15.333], [9.002, 1.556, 19.459], [1.7, 3.738, 14.73], [3.192, 6.696, 16.442], [8.611, 1.029, 12.616], [0.095, 8.02, 13.846], [3.048, 10.472, 14.014], [9.516, 0.766, 16.696], [4.454, 1.376, 14.572], [1.68, 8.913, 14.781], [10.406, 4.182, 13.657], [4.813, 7.787, 16.724], [6.646, 8.379, 13.61], [6.833, 4.84, 15.162], [8.464, 7.767, 14.509], [8.513, 4.631, 14.192]]}, "structure_after_r2SCAN": {"cell_angstrom": [10.5, 10.5, 29.0], "elements": "O Si Si O O Si Si O O Si O O O O O O Si Si O O O O O Si O O O O O Si O O Si Si Si O O O O O Si O Si O O Si O Si O O O O O O Si Si Si O Si O Si O O O O O Si Si Si O O O O O O O Hf O O Hf Hf O Hf O Hf O O Hf O O O Hf O O Hf O Hf O O Hf O O O O Hf O O O Hf Hf O O O Hf O Hf O Hf O O O Hf O Hf O Hf O O O Hf O O Hf O O Hf O Hf O O O Hf O O O O O O O O Zr O Zr O O O O Zr Ce O O O Zr Zr Zr Ce O O", "tags": "011101101001001000001100111100000101100011010011010001100011010011011000122121121211212112122221111211222212211222212111211221121211122122112122111111111111111111111111", "positions_angstrom": [[3.617, 1.126, 7.218], [0.078, 3.014, 10.555], [7.516, 0.535, 11.547], [7.865, 0.757, 9.98], [2.63, 7.328, 5.391], [7.071, 5.669, 11.495], [2.866, 2.182, 11.189], [6.095, 4.151, 5.628], [6.925, 6.632, 12.791], [1.507, 3.139, 6.014], [9.418, 0.23, 5.845], [1.894, 8.343, 9.769], [2.141, 4.634, 5.775], [0.182, 6.115, 5.837], [6.2, 2.944, 9.953], [10.441, 2.784, 5.682], [6.279, 2.517, 5.818], [1.749, 6.162, 6.167], [7.219, 9.412, 6.697], [8.988, 1.961, 7.768], [7.118, 9.505, 11.881], [9.784, 3.452, 11.877], [2.459, 2.173, 5.117], [8.832, 9.543, 6.798], [6.554, 4.222, 12.14], [4.566, 7.831, 11.146], [8.547, 5.705, 10.846], [2.576, 0.994, 12.22], [9.32, 8.074, 6.402], [2.61, 7.685, 8.487], [4.846, 8.746, 6.158], [6.202, 2.205, 7.417], [6.778, 5.261, 6.619], [8.954, 7.93, 16.016], [9.443, 6.507, 6.773], [10.347, 1.532, 9.925], [6.249, 1.484, 12.011], [1.699, 2.822, 7.609], [9.465, 6.393, 8.405], [7.808, 2.2, 5.367], [1.138, 7.762, 11.061], [6.108, 6.097, 10.266], [3.26, 8.761, 5.934], [0.565, 6.299, 10.62], [5.09, 1.649, 5.102], [9.194, 1.832, 6.143], [3.011, 1.57, 9.693], [3.891, 7.554, 12.617], [9.324, 9.931, 8.296], [10.207, 4.135, 9.439], [3.969, 6.852, 8.8], [2.619, 8.9, 7.412], [6.53, 4.688, 8.118], [10.488, 8.562, 11.835], [5.773, 2.932, 11.492], [3.077, 2.262, 8.245], [6.088, 8.315, 7.064], [6.265, 6.781, 6.574], [9.795, 5.654, 9.803], [1.624, 3.227, 11.092], [3.602, 1.123, 5.587], [4.17, 3.054, 11.643], [8.343, 5.433, 6.274], [1.749, 6.509, 7.775], [2.28, 7.791, 12.287], [10.205, 10.139, 14.469], [5.746, 3.326, 8.496], [9.145, 0.906, 9.002], [5.211, 7.323, 9.741], [5.972, 8.356, 8.697], [3.092, 10.142, 5.084], [4.138, 3.494, 8.345], [7.659, 2.376, 15.499], [0.922, 8.637, 21.731], [0.97, 10.388, 23.686], [9.937, 9.019, 18.968], [2.336, 10.386, 22.211], [4.421, 10.79, 19.396], [6.348, 3.157, 19.597], [7.585, 3.38, 22.23], [1.233, 8.656, 19.514], [6.174, 1.634, 21.741], [8.627, 2.405, 17.48], [4.261, 5.22, 18.774], [10.177, 5.131, 23.322], [0.485, 6.075, 18.498], [9.029, 10.384, 23.751], [2.283, 5.228, 19.024], [5.181, 4.627, 15.908], [8.696, 5.13, 21.943], [10.086, 3.842, 17.114], [7.585, 6.881, 22.229], [3.772, 10.384, 23.745], [9.031, 6.884, 23.751], [2.336, 3.386, 22.208], [7.488, 10.317, 20.097], [7.888, 8.674, 18.956], [1.779, 10.534, 20.042], [7.139, 10.359, 14.661], [7.588, 10.382, 22.225], [5.974, 8.209, 18.35], [2.107, 9.423, 17.719], [6.215, 3.38, 23.702], [6.17, 5.129, 21.743], [2.335, 6.886, 22.211], [3.451, 8.637, 21.927], [4.584, 10.109, 16.378], [8.7, 8.632, 21.938], [10.175, 8.633, 23.321], [5.482, 3.975, 18.008], [7.5, 4.273, 17.489], [6.171, 8.625, 21.742], [9.03, 3.38, 23.755], [10.177, 1.633, 23.32], [6.216, 6.878, 23.702], [0.766, 10.04, 16.247], [0.92, 5.135, 21.73], [6.116, 1.199, 19.634], [1.746, 1.85, 17.993], [6.229, 7.402, 15.36], [0.972, 3.386, 23.687], [9.167, 5.518, 18.202], [4.701, 2.186, 17.42], [4.918, 5.134, 23.323], [6.214, 10.382, 23.692], [3.345, 0.616, 17.835], [2.335, 7.015, 20.026], [3.454, 1.634, 21.925], [1.956, 3.472, 20.029], [4.918, 8.633, 23.323], [10.565, 8.113, 16.076], [8.63, 6.416, 16.521], [0.785, 1.859, 19.736], [3.449, 5.138, 21.927], [0.971, 6.884, 23.688], [8.991, 1.165, 14.38], [0.924, 1.64, 21.729], [4.92, 1.633, 23.322], [0.635, 6.237, 13.823], [2.147, 1.044, 15.753], [8.702, 1.632, 21.935], [1.175, 2.926, 16.22], [3.773, 3.385, 23.738], [3.773, 6.887, 23.742], [8.228, 6.769, 19.472], [10.394, 2.616, 14.538], [4.636, 8.755, 13.482], [2.342, 4.415, 17.041], [7.072, 1.093, 17.778], [3.946, 6.203, 13.502], [6.072, 1.122, 15.882], [8.187, 8.966, 16.954], [3.339, 5.329, 15.328], [9.441, 2.339, 19.297], [1.966, 3.975, 14.569], [3.396, 6.943, 16.441], [8.734, 1.012, 12.477], [0.412, 8.184, 13.792], [3.368, 10.725, 14.033], [9.958, 1.114, 16.622], [4.752, 1.683, 14.537], [1.998, 9.144, 14.7], [10.674, 4.322, 13.445], [4.966, 8.107, 16.736], [6.821, 8.576, 13.599], [7.127, 5.27, 14.987], [8.695, 7.958, 14.394], [8.815, 4.774, 14.145]]}, "run_times": ["melt and quench of 2 cells with the learned potential PET-MAD, 64 runs (168 atoms): 2,177 to 7,781 s each on 4 vCPUs (AMD EPYC, Intel Xeon).", "r²SCAN relaxation, 128 runs (168 atoms): 385 to 3,536 s each on 16 vCPUs (AMD EPYC, Intel Xeon).", "HSE06 single point, 4 runs (168 atoms): 550 to 2,776 s each on 16 vCPUs (AMD EPYC, Intel Xeon)."]}